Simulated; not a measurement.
{"formula": "CrP2Se6", "space_group": "R3", "property": "Raman spectrum", "method": {"name": "harmonic modes at Γ, from force constants by displacements in r²SCAN+rVV10", "program": "The DFT code, with our own scripts for the modes and their symmetries", "known_error": "In our tests on 8 metals, half of 23 measured Raman lines were met within 2.1%, but three were 13 to 15% off."}, "notes": ["Only a few kinds of bond are examined in naming a mode's motion, so it may also stretch others.", "The lines' areas aren't calculated.", "Scattering by magnons is left out.", "The k-points can move a metal's low modes far: in our tests a denser mesh raised one by half in one metal, and made a large imaginary one real in another.", "The remaining notes are on the crystal's structure and ground state.", "Without a U, r²SCAN+rVV10 can turn an insulating sulfide or selenide with moments into a metal, as r²SCAN did GaV₄S₈ in our tests, though most such metals had no gap in HSE06 either.", "r²SCAN+rVV10 can give a metal moments that are too large, or that the real one lacks, and can choose the wrong order."], "caution": "Some of these results are doubtful; see the notes after them.", "structure": {"cell": {"a": 6.158, "c": 19.956}, "sites": [["Cr", "3a", 0, 0, 0], ["P", "3a", 0, 0, 0.2776], ["P", "3a", 0, 0, 0.3872], ["Se", "9b", 0.0027, 0.31, 0.0832], ["Se", "9b", 0.002, 0.6941, 0.916]], "relaxed_in": "r²SCAN+rVV10", "starting_structure": "a calculated one from the Alexandria database"}, "values": {"lines_allowed_by_symmetry": 16, "strongest_line_cm-1": null, "strongest_line_percent_of_area": null, "strongest_line_efficiency_1e-9_per_cm_per_sr": null, "total_efficiency_1e-9_per_cm_per_sr": null, "lines": [{"frequency_cm-1": 61, "symmetry": "E", "kinetic_energy_and_motion": "Se 98%; bends P₂Se₆ groups"}, {"frequency_cm-1": 86, "symmetry": "A", "kinetic_energy_and_motion": "Se 94%; turns P₂Se₆ groups"}, {"frequency_cm-1": 88, "symmetry": "A", "kinetic_energy_and_motion": "Se 100%; bends P₂Se₆ groups"}, {"frequency_cm-1": 98, "symmetry": "E", "kinetic_energy_and_motion": "Se 94%; bends P₂Se₆ groups"}, {"frequency_cm-1": 127, "symmetry": "E", "kinetic_energy_and_motion": "Se 92%; bends P₂Se₆ groups"}, {"frequency_cm-1": 136, "symmetry": "E", "kinetic_energy_and_motion": "Se 83%; bends P₂Se₆ groups"}, {"frequency_cm-1": 142, "symmetry": "A", "kinetic_energy_and_motion": "Se 57%, P 31%; bends P₂Se₆ groups"}, {"frequency_cm-1": 154, "symmetry": "A", "kinetic_energy_and_motion": "Se 99%; bends P₂Se₆ groups"}, {"frequency_cm-1": 159, "symmetry": "E", "kinetic_energy_and_motion": "Se 94%; bends P₂Se₆ groups"}, {"frequency_cm-1": 208, "symmetry": "A", "kinetic_energy_and_motion": "Se 98%; stretches P–Se symmetrically"}, {"frequency_cm-1": 214, "symmetry": "E", "kinetic_energy_and_motion": "Cr 76%, Se 23%; stretches Cr–Se"}, {"frequency_cm-1": 257, "symmetry": "A", "kinetic_energy_and_motion": "Cr 51%, Se 38%; stretches Cr–Se"}, {"frequency_cm-1": 288, "symmetry": "A", "kinetic_energy_and_motion": "P 47%, Se 30%, Cr 23%; stretches P–Se symmetrically"}, {"frequency_cm-1": 416, "symmetry": "E", "kinetic_energy_and_motion": "P 83%, Se 16%; stretches P–Se antisymmetrically"}, {"frequency_cm-1": 423, "symmetry": "E", "kinetic_energy_and_motion": "P 81%, Se 19%; stretches P–Se antisymmetrically"}, {"frequency_cm-1": 492, "symmetry": "A", "kinetic_energy_and_motion": "P 98%; stretches P–P"}], "optical_modes_by_where_symmetry_allows_them": {"Raman and infrared": "8A + 8E"}}, "ground_state": {"method": "r²SCAN+rVV10", "program": "dft", "energy_above_hull_meV_per_atom": 22, "magnetic_order": "ferromagnetic"}, "notes_on_the_results": {"notes": ["In r²SCAN+rVV10 the crystal has no gap, so any laser would be in resonance.", "A separate calculation of its harmonic spectrum, by frozen waves, found no imaginary mode at its own wavevectors."]}, "run_times": {"this_property": ["r²SCAN+rVV10 finite-difference Γ-point phonons with their ground state (9 atoms, 448 k-points, spin-polarised): 39 min on 16 vCPUs (Intel Xeon)."]}}